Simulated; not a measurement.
{"formula": "Rb7O2Cl3", "space_group": "I4/mmm", "property": "refractive index and optical absorption", "method": {"name": "r²SCAN+rVV10 by independent particles, moved to HSE06's gap, without excitons, local fields, phonons or spin–orbit coupling", "program": "dft", "known_error": "In our tests on 54 crystals with direct gaps over 1.2 eV, it missed the refractive index measured below the gap by 3% on average, while Abbe numbers were about a quarter too high, and absorption near the edge was often only half the measured."}, "notes": ["The onsets share the error of HSE06's gap. In our tests on 150 semiconductors to which it gave 1 to 4 eV, HSE06 missed the measured gap by 0.3 eV on average, and was up to about 1 eV too narrow in ionic ones."], "caution": "Some of these results are doubtful; see the notes after them.", "values": {"refractive_index_at_long_wavelengths": 1.6, "electronic_permittivity": 2.56, "refractive_index_at_589_nm": 1.65, "refractive_index_at_589_nm_by_polarisation": {"across c": 1.59, "along c": 1.75}, "birefringence_at_long_wavelengths": 0.031, "birefringence_at_589_nm": 0.158, "abbe_number": null, "onset_of_direct_absorption_at_1_per_μm_eV": 2.03, "onset_above_band_gap_eV": 0.32, "onset_of_direct_absorption_at_10_per_μm_eV": 5.68, "direct_absorption_at_589_nm_per_μm": 1.4, "efficiency_of_an_ideal_solar_cell_0.5_μm_thick_by_direct_absorption_percent": 20.2}, "structure": {"cell": {"a": 5.353, "c": 26.99}, "sites": [["Rb", "2a", 0, 0, 0], ["Rb", "4e", 0, 0, 0.1972], ["Rb", "8g", 0, 0.5, 0.0962], ["O", "4e", 0, 0, 0.1011], ["Cl", "2b", 0, 0, 0.5], ["Cl", "4e", 0, 0, 0.3204]], "relaxed_in": "r²SCAN+rVV10", "starting_structure": "a calculated one from the Alexandria database"}, "ground_state": {"method": "r²SCAN+rVV10", "program": "dft", "energy_above_hull_meV_per_atom": 51, "magnetic_order": "none"}, "notes_on_the_results": {"notes": ["Every transition is moved up by 0.93 eV, which makes the least direct gap 1.71 eV, as in HSE06. That is also its band gap.", "The transition across r²SCAN+rVV10's least direct gap, at Γ, is weak: its Kane energy 2|p|²/m is 0.14 eV, as a mean over polarisations (0.21 across c and 0.00 along c). That is summed over the 2 transitions within about 0.03 eV of the lowest. No transition at that point up to 3.0 eV higher has a mean Kane energy of 1 eV.", "Direct absorption that is under 1 per μm, but can still matter in a thick piece, begins at the least direct gap of 1.71 eV.", "Some polarisation reaches 1 per μm at 1.77 eV, and at 2.05 eV all of them do, a spread of 0.28 eV. By axis, it is first reached at 1.77 eV across c and 2.05 eV along c. In between, the strongest absorption falls back to 1.2 per μm, at 2.05 eV.", "Up to 9 eV, the mean ε₂, smoothed by 0.1 eV, has a peak of 1.9 at 8.3 eV.", "Light of 589 nm lies above the direct gap, so the index there is the real part of a complex one, which we haven't tested and which can change fast with the wavelength. The mean index doesn't rise from 656 nm to 486, where it is 1.65 and 1.62, so it has no Abbe number.", "Sunlight (AM1.5G) offers 22.3 mA/cm² above the band gap of 1.71 eV, of which a film 500 nm thick on a mirror, with no reflection at its front, absorbs 15.6. With only the radiative loss of a perfect absorber with that gap, a film's efficiency would be 20.2%. That is as uncertain as the absorption near the edge.", "The shift exceeds the gap that it corrects, so the strength of the absorption near the edge is uncertain.", "The remaining notes are on the crystal's structure and ground state.", "At its size, the gap in r²SCAN+rVV10 is typically 20 to 40% too narrow, by our tests, and can be under half the real one."]}, "run_times": {"this_property": ["HSE06 single point with band energies (12 atoms, 49 k-points, bands at 2 k-points): 19 s on 16 vCPUs (AMD EPYC).", "r²SCAN+rVV10 single point with independent-particle optics (12 atoms, 100 k-points, 50-point k-mesh for the optics, 115 bands, k·p interpolation between the k-points): 45 s on 4 vCPUs (Intel Xeon).", "r²SCAN+rVV10 single point with independent-particle optics (12 atoms, 100 k-points, 1 k-point for the optics, 20 empty bands): 18 s on 4 vCPUs (AMD EPYC).", "Together these used 9.3 vCPU-minutes."]}}